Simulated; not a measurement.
{"formula": "C4H14N2O6P2Zn2", "space_group": "P2_1/c", "property": "band gap under pressure", "method": {"name": "r²SCAN+rVV10, from cells of slightly less and more volume with the shape and atoms relaxed, at 0 K", "program": "dft", "known_error": "In our tests of r²SCAN on nine mostly stiff crystals without moments, the gap's dE/d ln V was on average 1.0 eV from the measured one and its dE/dP 7 meV per GPa, though a soft crystal's error per GPa can be many times that."}, "notes": ["The remaining notes are on the crystal's structure and ground state.", "The gap in r²SCAN+rVV10 is typically 20 to 30% too narrow, by our tests."], "caution": "The crystal's structure or ground state is in some doubt; see the notes after the results.", "structure": {"cell": {"a": 8.289, "b": 8.046, "c": 7.929, "beta": 94.73}, "sites": [["N", "4e", 0.2113, 0.1457, 0.4383], ["H", "4e", 0.1434, 0.2515, 0.4301], ["H", "4e", 0.2077, 0.1064, 0.5606], ["H", "4e", 0.3497, 0.6587, 0.3679], ["H", "4e", 0.372, 0.2415, 0.2749], ["H", "4e", 0.3864, 0.5918, 0.1105], ["H", "4e", 0.4224, 0.2103, 0.9892], ["H", "4e", 0.4588, 0.5445, 0.8129], ["Zn", "4e", 0.1014, 0.5264, 0.7868], ["C", "4e", 0.3786, 0.1904, 0.4027], ["C", "4e", 0.4944, 0.0437, 0.4146], ["P", "4e", 0.1973, 0.6146, 0.419], ["O", "4e", 0.0945, 0.7286, 0.9213], ["O", "4e", 0.1282, 0.0121, 0.7873], ["O", "4e", 0.2301, 0.5375, 0.5938]], "relaxed_in": "r²SCAN+rVV10", "starting_structure": "a measured one from the Crystallography Open Database"}, "values": {"gap_slope_with_pressure_meV_per_GPa": 55.4, "gap_slope_with_log_volume_eV": -1.26, "least_direct_gap_slope_with_log_volume_eV": -1.39, "hydrostatic_bulk_modulus_GPa": 22.7}, "ground_state": {"method": "r²SCAN+rVV10", "program": "dft", "energy_above_hull_meV_per_atom": 64, "band_gap_eV": 5.72, "magnetic_order": "none"}, "notes_on_the_results": {"notes": ["With 2% less and more volume (steps of 0.02 in ln V), and the shape and atoms relaxed, the pressure changes by +0.48 and −0.42 GPa, which is a bulk modulus of 22.7 GPa. Each 1% of volume changes a by 0.36%, b by 0.32% and c by 0.35%, and the angles too.", "The r²SCAN+rVV10 gap changes by +25 meV when squeezed and by −25 meV when stretched, so dE/d ln V is −1.26 eV and dE/dP is 55.4 meV per GPa.", "The least direct gap changes by +28 meV when squeezed and by −28 meV when stretched, so its dE/d ln V is −1.39 eV and its dE/dP is 61.3 meV per GPa.", "The remaining notes are on the crystal's structure and ground state.", "Its volume ends 6% smaller than in the measured structure from which it began."]}, "run_times": {"this_property": ["r²SCAN+rVV10 relaxation in a fixed cell, 9 runs (60 atoms, 90 k-points): from 31 s (2 steps) to 78 s (8 steps) on 16 vCPUs (AMD EPYC), summing to 7.7 min.", "r²SCAN+rVV10 single point with band energies, 3 runs (60 atoms, 3×3×3 k-mesh, bands at 45 k-points): 14 to 24 s each on 16 vCPUs (AMD EPYC), summing to 56 s.", "Together these used 2.3 vCPU-hours."]}}